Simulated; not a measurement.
{"material": "amorphous SiO₂/largely crystalline HfO₂ with an oxide layer of 50% Pa and 50% Ti, at 3.6×10¹⁴ cations/cm²", "family": "thinner and thicker dipole layers between amorphous silica and largely crystalline hafnia", "design": {"dopant": "Pa", "codopant": "Ti", "share": 50, "cations": 4}, "added_cations_1e14_per_cm2": {"Pa": 1.81, "Ti": 1.81}, "method": "Learned potentials made this structure. NEP89 quenched the two films, and PET-MAD relaxed them, and then, with every mass set to 25 u, melted the middle of the stack at 5000 K, held it at 3200 K for 4.5 ps, cooled it to 1400 K in 9 ps and then to 100 K, and relaxed it. r²SCAN at 500 eV (PAW, Γ point, dipole correction) then relaxed it for up to 12 steps, towards 0.12 eV/Å. Atoms tagged 0 stayed where the potentials put them, and those tagged 2 moved as one body. The undoped stacks' and crystalline oxides' values were calculated beforehand in the DFT code, with the same PAW files. A threshold shift is the vacuum step of a blank, which is the same stack with a layer of HfO₂, less this stack's. The blank's layer has as many cations as this one. What HSE06 adds to the blank is taken from a blank with eight. No cell was tested for whether bonds still join the silica to the hafnia.", "check_against_measurements": "At this dose the method failed its check. With La, Al and Y, mean shifts from the blank were 0.165 V off, where predicting no shift gives 0.166, though the three came out in the measured order. From the stack with no layer, which wasn't the check's zero, they were 0.05 V off. The measured values were interpolated or scaled from other doses, and the other elements and quantities are unchecked at this one. No measured shift was compared for Pa. Measured with Ti alone, in other stacks: about +0.25 V for 1 nm of its oxide (Maeng et al., Applied Physics Letters 96, 082905, 2010).", "limits": "There is no silicon channel, gate metal or fixed charge, and the layer was put at the interface by hand. The potentials have no explicit long-range electrostatics. PET-MAD's energies favour large dipoles more than r²SCAN's do, so it probably exaggerates differences between layers. The slab's free faces can set its gap. The melt's height is fixed by an assumed volume for each oxide, which the added thickness mostly repeats.", "note": "This is one small glass. Its step scatters from glass to glass by 0.6 to 1.2 V, depending on the layer, so only the mean of many is a prediction. A state's shares are as the DFT code divides it among the atoms, and another division would give other shares.", "zero_of_the_shifts": "The blank only adds HfO₂ to HfO₂, which should shift nothing, yet its vacuum step lies 0.21 ± 0.05 V from that of the stack with no layer, for an unknown cause. So the zero of these shifts is unsure by about that much, and those from the blank were mostly more negative than the measured ones. This layer's mean shift is negative from the blank and positive from the stack with no layer, so the calculation doesn't show which way it moves a threshold.", "threshold_shift_of_all_cells_V": {"mean": -0.113, "standard_error": 0.058, "cells": 128, "mean_from_the_stack_with_no_layer": 0.1}, "r2SCAN": {"vacuum_step_hafnia_less_silica_eV": -2.248, "slab_gap_eV": 2.711, "highest_filled_state_shares": {"Si": 0.04, "O": 0.95, "Hf": 0.01, "Pa": 0.0, "Ti": 0.0}, "lowest_empty_state_shares": {"Si": 0.0, "O": 0.19, "Hf": 0.04, "Pa": 0.0, "Ti": 0.76}, "threshold_shift_V": 0.67, "largest_force_left_eV_per_angstrom": 0.082, "dopants": {"Pa": {"effective_coordination_number": 4.9, "oxygen_bond_angstrom": 2.139, "share_of_its_oxygens_on_Si": 0.7, "share_of_its_oxygens_on_Hf": 0.4}, "Ti": {"effective_coordination_number": 5.5, "oxygen_bond_angstrom": 1.958, "share_of_its_oxygens_on_Si": 0.08, "share_of_its_oxygens_on_Hf": 0.92}}, "Si_O_Si_bridges": 40, "oxygens_on_one_Si": 16, "O_O_bonds": 0}, "structure_from_the_learned_potentials": {"cell_angstrom": [10.5, 10.5, 28.0], "elements": "Si O O O O Si O Si O O O O O O O O Si O O O O Si Si O Si Si Si Si O O O O O O O O O Si O O O Si Si O O O Si O Si Si Si Si O O Si O O O O O O O Si Si O O Si Si O Si O O O O O O O Hf O O O O O O Hf Hf Hf Hf Hf Hf Hf O O Hf Hf Hf Hf Hf Hf Hf Hf Hf Hf O O O O O Hf O O O Hf O O Hf O O O O O O O O O O O O O Hf O O Hf O O O O O Hf O O O O O O Pa O Ti O Pa Ti O O O O O O", "tags": "0000011001100101111111111000100010000001101111100111010010010100111111102211121211121211122221211111122122122111212211122212221222112222111221121111111111111", "positions_angstrom": [[9.438, 1.567, 7.356], [3.667, 6.087, 7.515], [10.252, 8.343, 5.735], [7.912, 2.169, 7.508], [0.241, 3.894, 8.637], [0.848, 8.504, 11.824], [6.87, 4.898, 13.447], [0.986, 3.529, 7.263], [6.335, 0.138, 7.27], [7.181, 2.436, 14.222], [5.254, 1.133, 11.629], [3.45, 8.221, 9.038], [4.907, 9.695, 5.378], [1.953, 2.471, 10.11], [9.073, 8.654, 8.234], [0.242, 5.963, 16.976], [1.998, 3.759, 11.172], [8.132, 0.749, 15.922], [0.748, 4.838, 10.863], [3.57, 5.723, 13.77], [4.064, 9.896, 13.233], [6.174, 7.592, 10.876], [7.933, 3.807, 13.837], [10.498, 7.996, 13.101], [10.06, 4.851, 9.709], [6.342, 1.71, 7.625], [2.511, 9.424, 8.448], [1.383, 8.343, 5.938], [2.321, 7.807, 11.971], [2.467, 2.821, 7.386], [5.47, 8.047, 7.318], [5.261, 2.635, 6.809], [0.465, 8.343, 17.412], [9.355, 0.16, 6.575], [1.267, 4.969, 6.589], [10.402, 2.577, 6.5], [9.43, 6.233, 8.975], [3.481, 10.419, 5.79], [10.253, 1.352, 8.749], [1.751, 10.416, 9.504], [5.494, 6.855, 9.564], [2.72, 5.62, 6.268], [6.195, 2.072, 10.694], [8.865, 3.894, 10.232], [5.848, 1.804, 9.148], [5.815, 9.114, 11.381], [10.43, 3.7, 15.22], [7.583, 8.795, 5.99], [6.082, 9.27, 6.455], [6.903, 0.997, 14.862], [5.473, 10.29, 12.483], [9.149, 7.728, 9.583], [2.229, 6.995, 5.505], [1.13, 10.108, 12.042], [9.071, 9.065, 6.646], [2.196, 9.582, 5.22], [8.941, 4.314, 15.059], [1.453, 8.596, 7.544], [3.56, 4.339, 5.602], [7.774, 7.678, 10.478], [3.37, 10.364, 7.43], [10.424, 8.2, 10.5], [4.518, 7.212, 8.327], [3.714, 2.834, 6.289], [1.81, 2.908, 12.602], [1.721, 7.598, 15.158], [0.295, 8.344, 14.654], [8.984, 2.623, 11.249], [3.389, 4.504, 11.241], [0.876, 1.273, 9.912], [7.749, 1.627, 10.967], [3.457, 1.497, 5.359], [0.263, 9.756, 20.754], [3.767, 1.982, 20.962], [8.686, 0.439, 18.645], [1.953, 3.316, 18.976], [0.74, 9.944, 14.725], [7.266, 0.51, 22.343], [5.429, 3.362, 19.141], [7.262, 9.755, 20.755], [3.821, 3.351, 17.028], [7.26, 8.66, 17.196], [1.982, 5.955, 18.808], [5.514, 6.916, 22.773], [7.23, 4.663, 18.551], [3.765, 0.508, 22.341], [8.99, 1.89, 17.302], [5.674, 7.356, 17.062], [0.195, 4.738, 18.623], [2.014, 8.347, 21.238], [9.015, 3.1, 21.258], [9.013, 4.474, 22.727], [2.016, 1.66, 22.778], [9.044, 7.263, 17.234], [5.515, 8.346, 21.238], [0.126, 9.741, 18.695], [2.006, 2.074, 17.295], [5.361, 2.005, 17.485], [5.074, 4.645, 12.448], [3.66, 4.782, 18.566], [3.89, 9.597, 18.676], [7.264, 5.766, 22.353], [3.764, 5.767, 22.352], [5.373, 5.806, 18.446], [9.014, 6.915, 22.773], [5.513, 9.721, 22.705], [5.602, 8.461, 19.103], [2.012, 4.474, 22.727], [5.516, 3.098, 21.259], [5.476, 6.75, 12.102], [5.137, 7.635, 15.159], [3.189, 5.65, 16.59], [0.264, 5.766, 22.351], [1.189, 4.528, 14.748], [3.762, 4.506, 20.773], [0.265, 0.51, 22.341], [10.33, 1.638, 11.2], [7.201, 3.012, 17.297], [10.319, 2.152, 14.712], [0.263, 4.508, 20.772], [5.514, 4.474, 22.726], [7.265, 4.508, 20.772], [2.373, 2.117, 15.346], [0.265, 1.985, 20.963], [9.017, 9.719, 22.706], [2.013, 6.916, 22.772], [9.45, 7.91, 15.415], [3.765, 7.23, 20.956], [0.263, 7.229, 20.954], [9.015, 8.345, 21.238], [8.969, 8.493, 19.087], [9.09, 3.26, 19.047], [2.016, 3.098, 21.258], [9.015, 1.658, 22.78], [7.264, 7.229, 20.955], [7.266, 1.984, 20.964], [3.644, 8.117, 17.371], [5.57, 1.088, 15.781], [3.146, 4.146, 15.036], [5.517, 1.659, 22.78], [2.015, 9.721, 22.706], [2.016, 9.124, 19.225], [0.44, 0.884, 17.588], [3.76, 9.755, 20.753], [6.632, 10.442, 13.634], [3.782, 7.741, 13.557], [7.324, 6.068, 16.97], [1.898, 6.975, 17.0], [3.454, 0.862, 17.843], [1.353, 1.107, 13.566], [7.255, 9.706, 18.737], [5.838, 0.395, 18.603], [0.115, 3.361, 16.9], [8.996, 3.346, 12.682], [6.019, 3.595, 11.082], [8.98, 5.784, 18.828], [4.463, 3.379, 13.86]]}, "structure_after_r2SCAN": {"cell_angstrom": [10.5, 10.5, 28.0], "elements": "Si O O O O Si O Si O O O O O O O O Si O O O O Si Si O Si Si Si Si O O O O O O O O O Si O O O Si Si O O O Si O Si Si Si Si O O Si O O O O O O O Si Si O O Si Si O Si O O O O O O O Hf O O O O O O Hf Hf Hf Hf Hf Hf Hf O O Hf Hf Hf Hf Hf Hf Hf Hf Hf Hf O O O O O Hf O O O Hf O O Hf O O O O O O O O O O O O O Hf O O Hf O O O O O Hf O O O O O O Pa O Ti O Pa Ti O O O O O O", "tags": "0000011001100101111111111000100010000001101111100111010010010100111111102211121211121211122221211111122122122111212211122212221222112222111221121111111111111", "positions_angstrom": [[9.438, 1.567, 7.356], [3.667, 6.087, 7.515], [10.252, 8.343, 5.735], [7.912, 2.169, 7.508], [0.241, 3.894, 8.637], [0.718, 8.46, 11.802], [6.734, 4.89, 13.386], [0.986, 3.529, 7.263], [6.335, 0.138, 7.27], [7.026, 2.389, 14.141], [5.156, 1.054, 11.581], [3.45, 8.221, 9.038], [4.907, 9.695, 5.378], [1.875, 2.427, 10.182], [9.073, 8.654, 8.234], [-0.056, 5.79, 16.884], [1.883, 3.724, 11.22], [7.896, 0.619, 15.83], [0.634, 4.792, 10.907], [3.353, 5.62, 13.71], [4.105, 9.629, 13.098], [6.139, 7.535, 10.84], [7.764, 3.772, 13.781], [10.284, 7.966, 13.026], [10.013, 4.833, 9.691], [6.342, 1.71, 7.625], [2.511, 9.424, 8.448], [1.383, 8.343, 5.938], [2.149, 7.723, 11.95], [2.467, 2.821, 7.386], [5.47, 8.047, 7.318], [5.261, 2.635, 6.809], [0.174, 8.152, 17.348], [9.355, 0.16, 6.575], [1.267, 4.969, 6.589], [10.402, 2.577, 6.5], [9.43, 6.233, 8.975], [3.481, 10.419, 5.79], [10.253, 1.352, 8.749], [1.735, 10.389, 9.528], [5.479, 6.774, 9.544], [2.72, 5.62, 6.268], [6.101, 2.021, 10.683], [8.806, 3.851, 10.166], [5.806, 1.791, 9.133], [5.869, 9.103, 11.192], [10.164, 3.68, 15.252], [7.583, 8.795, 5.99], [6.082, 9.27, 6.455], [6.719, 0.936, 14.745], [5.452, 10.171, 12.349], [9.099, 7.712, 9.559], [2.229, 6.995, 5.505], [1.043, 10.064, 12.063], [9.071, 9.065, 6.646], [2.196, 9.582, 5.22], [8.695, 4.302, 15.05], [1.453, 8.596, 7.544], [3.56, 4.339, 5.602], [7.749, 7.566, 10.476], [3.37, 10.364, 7.43], [10.351, 8.236, 10.458], [4.518, 7.212, 8.327], [3.714, 2.834, 6.289], [1.669, 2.923, 12.68], [1.446, 7.546, 15.089], [0.01, 8.284, 14.597], [8.88, 2.611, 11.208], [3.277, 4.462, 11.216], [0.837, 1.222, 9.922], [7.662, 1.595, 10.961], [3.457, 1.497, 5.359], [-0.044, 9.553, 20.663], [3.46, 1.779, 20.871], [8.38, 0.245, 18.529], [1.69, 3.112, 18.897], [0.359, 9.906, 14.679], [6.959, 0.307, 22.252], [5.118, 3.14, 19.039], [6.955, 9.553, 20.665], [3.53, 3.16, 16.903], [6.973, 8.466, 17.114], [1.692, 5.767, 18.716], [5.207, 6.714, 22.683], [6.936, 4.461, 18.472], [3.458, 0.305, 22.25], [8.732, 1.721, 17.234], [5.383, 7.154, 17.031], [-0.086, 4.585, 18.565], [1.707, 8.144, 21.148], [8.708, 2.897, 21.167], [8.706, 4.271, 22.636], [1.708, 1.457, 22.687], [8.746, 7.073, 17.139], [5.207, 8.144, 21.147], [-0.173, 9.558, 18.605], [1.73, 1.901, 17.186], [5.074, 1.814, 17.357], [4.949, 4.62, 12.41], [3.358, 4.572, 18.472], [3.572, 9.416, 18.577], [6.956, 5.563, 22.262], [3.456, 5.564, 22.261], [5.07, 5.593, 18.402], [8.706, 6.713, 22.682], [5.206, 9.518, 22.614], [5.292, 8.272, 19.011], [1.705, 4.271, 22.636], [5.208, 2.896, 21.168], [5.339, 6.777, 12.078], [4.912, 7.459, 15.15], [2.912, 5.465, 16.492], [-0.043, 5.563, 22.26], [0.932, 4.449, 14.738], [3.455, 4.304, 20.682], [-0.042, 0.307, 22.25], [10.234, 1.596, 11.217], [6.922, 2.826, 17.22], [9.979, 2.113, 14.762], [-0.044, 4.305, 20.681], [5.207, 4.272, 22.636], [6.958, 4.306, 20.681], [2.069, 1.952, 15.222], [-0.043, 1.782, 20.872], [8.71, 9.516, 22.615], [1.706, 6.713, 22.681], [9.181, 7.766, 15.334], [3.457, 7.027, 20.866], [-0.044, 7.027, 20.864], [8.707, 8.142, 21.148], [8.668, 8.3, 18.997], [8.791, 3.074, 18.976], [1.709, 2.896, 21.167], [8.708, 1.456, 22.689], [6.957, 7.026, 20.864], [6.959, 1.781, 20.873], [3.322, 7.923, 17.307], [5.345, 1.002, 15.611], [2.902, 3.961, 14.883], [5.21, 1.456, 22.69], [1.708, 9.518, 22.616], [1.711, 8.959, 19.146], [0.165, 0.728, 17.544], [3.452, 9.552, 20.662], [6.588, 10.376, 13.51], [3.592, 7.621, 13.529], [7.022, 5.871, 16.917], [1.613, 6.788, 16.874], [3.163, 0.66, 17.689], [0.867, 1.104, 13.501], [6.957, 9.507, 18.645], [5.537, 0.187, 18.448], [-0.137, 3.239, 16.887], [8.873, 3.326, 12.652], [5.913, 3.538, 11.095], [8.691, 5.601, 18.747], [4.363, 3.329, 13.808]]}, "run_times": ["melt and quench of 2 cells with the learned potential PET-MAD, 64 runs (157 atoms): 2,881 to 5,072 s each on 4 vCPUs (AMD EPYC, Intel Xeon).", "r²SCAN relaxation, 128 runs (157 atoms): 194 to 1,286 s each on 16 vCPUs (AMD EPYC, Intel Xeon).", "HSE06 single point, 4 runs (157 atoms): 409 to 692 s each on 16 vCPUs (AMD EPYC)."]}